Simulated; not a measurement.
{"formula": "C12H8Br2N2O2Os", "space_group": "Pc", "property": "Mössbauer parameters", "of": {"nucleus": "189Os"}, "method": {"name": "r²SCAN+rVV10", "program": "dft", "known_error": "These runs use's own PAW data, which differ from the ground state's."}, "notes": ["The parameters are for atoms at rest. Velocities are for the γ ray of 36.2 keV. The coupling is eQVzz, for the ground level's tabulated quadrupole moment Q of +860 mb (Stone, IAEA, INDC(NDS)-0833, 2021).", "The isomer shift is against a source of ¹⁸⁹Ir, from the density at the nucleus by a straight line that is fitted to the measured shifts of 5 sites. So few sites, none of them in an alloy, make the known error itself unsure, and three of them are complex ions, which we calculated in salts of our own choice. We haven't compared this nucleus's calculated couplings with measured ones.", "Spin–orbit coupling is left out, which can move the gradients at and beside Os. In our tests it moved some heavy elements' by next to nothing, and Bi's in Bi₂Se₃ by over half.", "The remaining notes are on the crystal's structure and ground state.", "In a crystal of molecules, the gap in r²SCAN+rVV10 was typically 35 to 45% narrower than by G₀W₀ in our tests."], "structure": {"cell": {"a": 8.197, "b": 6.894, "c": 13.334, "beta": 114}, "sites": [["N", "2a", 0, 0.0614, 0], ["N", "2a", 0.0081, 0.393, 0.9028], ["H", "2a", 0.1368, 0.1661, 0.6007], ["H", "2a", 0.1561, 0.3885, 0.3731], ["H", "2a", 0.5529, 0.1111, 0.8753], ["H", "2a", 0.5591, 0.3701, 0.8044], ["H", "2a", 0.5657, 0.1946, 0.472], ["H", "2a", 0.587, 0.3217, 0.2225], ["H", "2a", 0.8672, 0.3378, 0.5893], ["H", "2a", 0.8958, 0.1983, 0.2548], ["Os", "2a", 0.2275, 0.2203, 0.007], ["C", "2a", 0.0062, 0.1066, 0.5521], ["C", "2a", 0.0227, 0.4394, 0.3563], ["C", "2a", 0.3963, 0.0467, 0.0987], ["C", "2a", 0.4105, 0.3749, 1.0029], ["C", "2a", 0.6813, 0.0496, 0.9265], ["C", "2a", 0.6903, 0.4248, 0.8187], ["C", "2a", 0.6884, 0.1232, 0.4811], ["C", "2a", 0.7065, 0.4015, 0.2716], ["C", "2a", 0.839, 0.1403, 0.9376], ["C", "2a", 0.8433, 0.3238, 0.8841], ["C", "2a", 0.8535, 0.2025, 0.5454], ["C", "2a", 0.875, 0.333, 0.2896], ["O", "2a", 0.4982, 0.0635, 0.6554], ["O", "2a", 0.5242, 0.4701, 0.9998], ["Br", "2a", 0.1995, 0.0412, 0.834], ["Br", "2a", 0.2081, 0.587, 0.6649]], "relaxed_in": "r²SCAN+rVV10", "starting_structure": "a measured one from the Crystallography Open Database"}, "values": {"sites": {"Os": {"isomer_shift_mm_per_s": 0.24, "quadrupole_coupling_mm_per_s": 27.9, "Vzz_1e21_V_per_m2": 39.2, "asymmetry": 0.04, "Vzz_axis": "at 90° to its shortest bond (to C)"}}}, "ground_state": {"method": "r²SCAN+rVV10", "program": "dft", "energy_above_hull_meV_per_atom": 210, "magnetic_order": "none"}, "notes_on_the_results": {"notes": ["By Löwdin's projections in the DFT code, Os's d orbitals hold 6.67 electrons, and dxy + dx²−y² − (dxz + dyz)/2 − dz² is −0.17, with z along the axis of Vzz. These counts move charge from anions to cations, so they compare only between sites with like neighbours, and to about 0.03 electron. A positive imbalance makes Vzz more positive, but uneven p orbitals, which aren't counted, often outweigh it."]}, "run_times": {"this_property": ["r²SCAN+rVV10 single point with electric field gradients (54 atoms, 60 k-points): 2.1 min on 4 vCPUs (Intel Xeon).", "r²SCAN+rVV10 single point (54 atoms, 60 k-points): 61 s on 16 vCPUs (AMD EPYC).", "Together these used 25 vCPU-minutes."]}}